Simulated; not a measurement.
{"formula": "RbHP2O6", "space_group": "C2/c", "property": "refractive index and optical absorption", "method": {"name": "r²SCAN by independent particles, moved to HSE06's gap, without excitons, local fields, phonons or spin–orbit coupling", "program": "dft", "known_error": "In our tests on 54 crystals with direct gaps over 1.2 eV, it missed the refractive index measured below the gap by 3% on average, while Abbe numbers were about a quarter too high, and absorption near the edge was often only half the measured."}, "notes": ["The onsets share the error of HSE06's gap. In our tests on 19 crystals other than halides to which it gave over 6 eV, HSE06 missed the measured gap, mostly an edge of absorption, by 0.65 eV on average, and was usually too narrow.", "The remaining notes are on the crystal's structure and ground state.", "The gap in r²SCAN is typically 20 to 30% too narrow, by our tests."], "structure": {"cell": {"a": 10.53, "b": 12.567, "c": 4.593, "beta": 105.32}, "sites": [["Rb", "4e", 0, 0.1419, 0.25], ["H", "4e", 0, 0.6532, 0.25], ["P", "8f", 0.1907, 0.4295, 0.0838], ["O", "8f", 0.0983, 0.3397, 0.9513], ["O", "8f", 0.1468, 0.4663, 0.3771], ["O", "8f", 0.1665, 0.0893, 0.8487]], "relaxed_in": "r²SCAN", "starting_structure": "a guess, made by putting other elements into another crystal's structure, and relaxing or resizing it with learned potentials"}, "values": {"refractive_index_at_long_wavelengths": 1.52, "electronic_permittivity": 2.3, "refractive_index_at_589_nm": 1.52, "refractive_index_at_589_nm_by_polarisation": {"at 19° from c": 1.5, "along b": 1.51, "at 34° from a": 1.57}, "birefringence_at_long_wavelengths": 0.062, "birefringence_at_589_nm": 0.064, "abbe_number": 84, "onset_of_direct_absorption_at_1_per_μm_eV": 7.94, "onset_above_band_gap_eV": 0.7, "onset_of_direct_absorption_at_10_per_μm_eV": 9.21, "direct_absorption_at_589_nm_per_μm": 0, "efficiency_of_an_ideal_solar_cell_0.5_μm_thick_by_direct_absorption_percent": 0.0}, "ground_state": {"method": "r²SCAN", "program": "dft", "energy_above_hull_meV_per_atom": 0, "magnetic_order": "none"}, "notes_on_the_results": {"notes": ["Every transition is moved up by 1.11 eV, which makes the least direct gap 7.24 eV, as in HSE06. That is also its band gap.", "The transition across r²SCAN's least direct gap, at Γ, is forbidden or nearly so: its Kane energy 2|p|²/m is under 0.01 eV. The first transition at that point whose mean Kane energy is 1 eV or more lies 1.69 eV higher.", "Direct absorption that is under 1 per μm, but can still matter in a thick piece, begins at the least direct gap of 7.24 eV.", "Some polarisation reaches 1 per μm at 7.66 eV, and at 8.16 eV all of them do, a spread of 0.50 eV. The first polarisation lies at 50° from c and the last at 19° from a, 75° apart.", "Up to 14 eV, the mean ε₂, smoothed by 0.1 eV, has peaks of 2.6 at 11.7 eV and 2.3 at 13.2 eV."]}, "run_times": {"this_property": ["HSE06 single point with band energies (20 atoms, 24 k-points, bands at 4 k-points): 10 s on 16 vCPUs (AMD EPYC).", "r²SCAN single point with independent-particle optics (20 atoms, 72 k-points, 36-point k-mesh for the optics, 123 bands, k·p interpolation between the k-points): 2.5 min on 4 vCPUs (Intel Xeon).", "r²SCAN single point with independent-particle optics (20 atoms, 72 k-points, 1 k-point for the optics, 43 empty bands): 39 s on 4 vCPUs (Intel Xeon).", "Together these used 15 vCPU-minutes."]}}